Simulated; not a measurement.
{"formula": "Y3Ga5O12", "space_group": "Ia-3d", "property": "point defect", "of": {"defect": "Cl on O's site"}, "method": {"name": "HSE06 supercell at one k-point, with the atoms held where r²SCAN left them after a search in PBEsol, and corrected for its size", "program": "VASP 6.6.1, with our DFT code for the band gap and the permittivities, and pydefect 0.10.1 for the correction", "known_error": "Twenty donors' levels were 0.13 eV from measured ones on average, but the eight deeper than 0.1 eV were 0.3 off and the worst 1.2."}, "notes": ["Charges from +1 to −1 were calculated, in a supercell of 80 atoms whose images lie 10.6 Å apart. There, at one mean-value k-point, away from Γ, VASP relaxed nine defect structures with PBEsol, and then, with r²SCAN, the best at each charge that the defect held. A relaxation stops, often at its first step in the second functional, once it is predicted to gain under 4 meV more in the first or 8 meV in the second, and that gain is counted. One that runs out of steps may have up to 50 meV left. The size correction (after Kumagai and Oba) uses a static permittivity of 12.5.", "Only the nearest neighbours are listed, so longer bonds may be left out.", "The remaining notes are on the crystal's structure and ground state.", "The gap in r²SCAN is typically 20 to 30% too narrow, by our tests."], "caution": "Some of these results are doubtful; see the notes after them.", "values": {"host_band_gap_eV": 5.35, "stable_charges": null, "transition_levels": [{"charges": "+1/-1", "above_valence_band_eV": null, "below_conduction_band_eV": null}]}, "structure": {"cell": {"a": 12.282}, "sites": [["Y", "24c", 0.125, 0, 0.25], ["Ga", "16a", 0, 0, 0], ["Ga", "24d", 0.375, 0, 0.25], ["O", "96h", 0.0276, 0.0552, 0.6499]], "relaxed_in": "r²SCAN", "starting_structure": "a measured one from the Crystallography Open Database"}, "ground_state": {"method": "r²SCAN", "program": "our DFT code", "energy_above_hull_meV_per_atom": 0, "magnetic_order": "none"}, "notes_on_the_results": {"notes": ["VASP then ran HSE06 on four of the defect's structures and on the perfect cell, with the atoms held. Those are the states that were stable in r²SCAN or might become so, and the hybrid hasn't tested any other charge. The valence-band top is the perfect cell's highest level, moved by r²SCAN's step from its k-point to the true top, and the gap of 5.3 eV is HSE06's by our DFT code.", "As the Fermi level rises through the gap, the defect's charge seems to go from +1 to −1. (+1/−1) isn't settled: at a charge of 0, the study in r²SCAN, with self-interaction taken out, traps its electron, and the hybrid binds it less than that study does, and by under 0.6 eV if at all, on a structure from that study. Whatever that state's energy, the charges +1 and −1 cross 4.93 eV above the valence-band top and 0.42 eV below the conduction-band bottom, so the donor level is at least that deep. The charge of −1 may not be stable at all, since the state at a charge of 0 may lie lower.", "Counting from the valence-band top, the study from r²SCAN's energies, in the same gap, has (+1/0) at 4.63 eV; (0/−1) unsettled at 5.03 eV. That study's energy at a charge of 0 isn't plain r²SCAN's, whose self-interaction tends to spread a carrier. The trapped electron's energy is taken from its orbital, as calculated in the same structure without that carrier. Not all of that study's levels are settled.", "At a charge of +1, it has 2 Ga at 2.24 to 2.37 Å and 2 Y at 2.68 Å, where O had 2 Ga at 1.84 to 1.99 Å and 2 Y at 2.34 to 2.44 Å, and lies 0.3 Å off the site. At a charge of −1, it has 2 Ga at 2.38 to 2.60 Å, 2 Y at 2.65 to 2.72 Å and 4 O at 2.81 to 2.89 Å, where O had 2 Ga at 1.84 to 1.99 Å, 2 Y at 2.34 to 2.44 Å and 3 O at 2.67 to 2.97 Å, and lies 0.4 Å off the site, and one Ga atom has moved 1.1 Å away from the defect's site.", "With self-interaction taken out, the study in r²SCAN traps an electron 0.72 eV from the conduction-band bottom, at a charge of 0. Methods can differ by half an eV or more on such a carrier, even on one structure.", "These further numbers aren't settled. A state at a charge of 0 isn't counted, since a carrier is bound less than in r²SCAN with its self-interaction taken out. If it is counted, then by HSE06's own states, at +1, 0 and −1, the metastable (+1/0) lies 0.25 eV below the conduction-band bottom.", "HSE06 often makes so wide a gap too narrow, by a few tenths of an eV or, in the widest, by over 2 eV, so levels may lie further from one edge or both than is given, and one just inside the true gap may be missed."]}, "run_times": {"this_property": ["Our DFT code, r²SCAN single point (80 atoms, 3×3×3 k-mesh): 10 s on 16 vCPUs (AMD EPYC).", "Our DFT code, HSE06 single point (80 atoms, 2×2×2 k-mesh): 2.6 min on 32 vCPUs (AMD EPYC).", "Our DFT code, r²SCAN single point with band energies (80 atoms, 3×3×3 k-mesh, bands at 4 k-points): 16 s on 16 vCPUs (AMD EPYC).", "Our DFT code, r²SCAN DFPT Γ-point phonons, permittivity and Born charges with their ground state (80 atoms, 3×3×3 k-mesh, further k-points of its own for the field's response): 7.0 min on 16 vCPUs (AMD EPYC).", "pydefect, finite-size charge corrections, 16 runs: 2 to 4 s each on 4 vCPUs (AMD EPYC), summing to 41 s.", "Its runs, timed or not, include those on the perfect crystal, and the semilocal search for the defect's structures."]}}